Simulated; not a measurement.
{"formula": "CsCaPdF6", "space_group": "Imma", "property": "refractive index and optical absorption", "method": {"name": "r²SCAN by independent particles, moved to HSE06's gap, without excitons, local fields, phonons or spin–orbit coupling", "program": "dft", "known_error": "We have no test on magnets, and in our tests on 54 other crystals with direct gaps over 1.2 eV, it missed the refractive index measured below the gap by 3% on average."}, "notes": ["The onsets share the error of HSE06's gap. In our one test on a magnet of a 4d or 5d metal HSE06's gap was about 2 eV wider than the measured one, and in 44 magnetic insulators of 3d metals it missed by 0.7 eV on average.", "Coordinates of k are in the reciprocal axes of the conventional cell.", "The remaining notes are on the crystal's structure and ground state.", "r²SCAN can choose the wrong magnetic order, or give one to a crystal that really has none."], "caution": "Some of these results are doubtful; see the notes after them.", "structure": {"cell": {"a": 7.6, "b": 8.004, "c": 10.204}, "sites": [["Cs", "4e", 0, 0.25, 0.6491], ["Ca", "4c", 0.25, 0.25, 0.25], ["Pd", "4a", 0, 0, 0], ["F", "4e", 0, 0.25, 0.3584], ["F", "4e", 0, 0.25, 1.0728], ["F", "16j", 0.1827, -0.0125, 0.1349]], "relaxed_in": "r²SCAN", "starting_structure": "a calculated one from the Alexandria database"}, "values": {"refractive_index_at_long_wavelengths": 1.66, "electronic_permittivity": 2.75, "refractive_index_at_589_nm": 1.73, "refractive_index_at_589_nm_by_polarisation": {"along a": 1.63, "along b": 1.91, "along c": 1.65}, "birefringence_at_long_wavelengths": 0.143, "birefringence_at_589_nm": 0.277, "abbe_number": 8.3, "onset_of_direct_absorption_at_1_per_μm_eV": 3.16, "onset_above_band_gap_eV": 0.01, "onset_of_direct_absorption_at_10_per_μm_eV": 3.18, "direct_absorption_at_589_nm_per_μm": 0, "efficiency_of_an_ideal_solar_cell_0.5_μm_thick_by_direct_absorption_percent": 3.0}, "ground_state": {"method": "r²SCAN", "program": "dft", "energy_above_hull_meV_per_atom": 53, "magnetic_order": "antiferromagnetic"}, "notes_on_the_results": {"notes": ["Every transition is moved up by 1.74 eV, which makes the least direct gap 3.16 eV, as in HSE06. That is also its band gap, to within 0.02 eV.", "The transition across r²SCAN's least direct gap, at a point near k = (0.42, 0.5, 0.5), is weak: its Kane energy 2|p|²/m is 0.34 eV, as a mean over polarisations (0.00 along a, 1.0 along b and 0.01 along c). No transition at that point up to 3.0 eV higher has a mean Kane energy of 1 eV. But absorption is strong just above that gap, so the transition across the least direct gap doesn't describe the edge.", "Some polarisation reaches 1 per μm at 3.16 eV, and at 3.74 eV all of them do, a spread of 0.58 eV. By axis, it is first reached at 3.74 eV along a, 3.16 eV along b and 3.25 eV along c.", "Up to 10 eV, the mean ε₂, smoothed by 0.1 eV, has 5 peaks, of which the lowest in energy and the most prominent are 3.9 at 3.4 eV, 1.9 at 6.2 eV, 2.8 at 7.1 eV and 2.0 at 7.7 eV.", "Sunlight (AM1.5G) offers 1.2 mA/cm² above the band gap of 3.15 eV, of which a film 500 nm thick on a mirror, with no reflection at its front, absorbs 1.2. With only the radiative loss of a perfect absorber with that gap, a film's efficiency would be 3.0%. That is as uncertain as the absorption near the edge.", "The shift exceeds the gap that it corrects, so the strength of the absorption near the edge is uncertain. Where that absorption is strong, the index is uncertain too, even at long wavelengths. In a magnet one shift for all transitions is crude, and those within an ion's own shell, which colour many such crystals, are missing.", "The remaining notes are on the crystal's structure and ground state.", "The crystal's relaxation moved far from the starting structure.", "Without a U, the gap in r²SCAN of a compound with moments on an open d shell can be several times too narrow."]}, "run_times": {"this_property": ["HSE06 single point with band energies (18 atoms, 3×3×3 k-mesh, bands at 8 k-points, spin-polarised): 43 s on 16 vCPUs (AMD EPYC).", "r²SCAN single point with independent-particle optics (18 atoms, 5×5×5 k-mesh, 162 bands, k·p interpolation between the k-points, spin-polarised): 99 s on 16 vCPUs (Intel Xeon).", "r²SCAN single point with independent-particle optics (18 atoms, 5×5×5 k-mesh, 1 k-point for the optics, 45 empty bands, spin-polarised): 77 s on 16 vCPUs (Intel Xeon).", "Together these used 58 vCPU-minutes."]}}